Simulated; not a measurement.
{"formula": "YN", "space_group": "Fm-3m", "property": "the formation energy and the cohesive energy", "method": {"name": "the RPA on formation and cohesion, starting from the crystal as relaxed in r²SCAN", "program": "VASP 6.6.1", "as_run": ["VASP calculated the energy by the RPA, with exact exchange, on r²SCAN's orbitals, for the structure that r²SCAN relaxed, and moved no atom."], "by_quantity": ["formation energy, cohesive energy: RPA"], "in_general": "Exact exchange plus correlation in the random-phase approximation (RPA), on r²SCAN's orbitals, for the relaxed crystal, its elements and most free atoms, without vibrations. It takes metals and magnets. In our tests it missed 41 measured formation enthalpies by 0.05 eV per atom on average, and r²SCAN by 0.07. Twelve light insulators' cohesive energies were 0.1 to 0.4 eV per atom below the measurements in Goldzak et al. (2022). VASP gives the exchange and correlation energies. In a second check, our DFT code repeats them for the crystal and most elements, but no free atom. Our own scripts combine and extrapolate runs with several cutoffs, k-meshes, boxes and frozen cores.", "caveats": ["The error is judged from the changes with the k-mesh and from tests against a second program. The cohesive energy's error also has an allowance for the free atoms, which is largest, and partly a guess, for an open d shell. Both errors leave out the RPA's own error.", "The RPA's orbitals, r²SCAN's and not PBEsol's, were chosen here partly because they matched measured energies and volumes slightly better, in tests that may have included this crystal."]}, "notes": ["VASP calculated the energy by the RPA, with exact exchange, on r²SCAN's orbitals, for the structure that r²SCAN relaxed, and moved no atom.", "The error is judged from the changes with the k-mesh and from tests against a second program. The cohesive energy's error also has an allowance for the free atoms, which is largest, and partly a guess, for an open d shell. Both errors leave out the RPA's own error. Between two forms of one formula the elements cancel, which usually leaves an error of 0.01 to 0.025 eV per atom. The calculations went as far as 216 k-points for YN."], "caution": "Some of these results are doubtful; see the notes after them.", "values": {"formation_energy_by_the_RPA_in_eV_per_atom": -1.92, "cohesive_energy_by_the_RPA_in_eV_per_atom": 6.44}, "structure": {"cell": {"a": 4.896}, "sites": [["Y", "4a", 0, 0, 0], ["N", "4b", 0.5, 0.5, 0.5]], "relaxed_in": "r²SCAN", "starting_structure": "a measured one from the Crystallography Open Database"}, "notes_on_the_results": {"notes": ["Formation energy by the RPA: −1.92 ± 0.03 eV per atom, from hcp Y (space group P6_3/mmc) and N₂ molecules, whose energies were found beforehand. Solid Y is as r²SCAN+rVV10 relaxed it.", "r²SCAN itself gives a formation energy of −1.959 eV per atom. From the RPA's forms of the elements, without the false moments that it gives metallic Y, it would give about −1.98. In our tests on six d metals' nitrides with a sound measurement, the RPA came within 0.03 eV per atom for TiN and Mo₂N and bound the others 0.05 to 0.20 too weakly, and r²SCAN missed by 0.01 to 0.19, on either side. In a wider test, of 13, the RPA on r²SCAN's orbitals missed by up to 0.39, and r²SCAN by up to 0.26.", "Cohesive energy by the RPA: 6.44 ± 0.14 eV per atom, from free atoms, without zero-point motion. For comparison, it gives 4.3 ± 0.3 for hcp Y and 4.77 for N₂ molecules, in eV per atom.", "r²SCAN itself gives a cohesive energy of 6.41 eV per atom. On the same structure as the RPA, exact exchange alone gives 3.9 eV per atom."], "on_the_method": {"caveats": ["In our tests on six d metals' nitrides with a sound measurement, the RPA came within 0.03 eV per atom for TiN and Mo₂N and bound the others 0.05 to 0.20 too weakly, and r²SCAN missed by 0.01 to 0.19, on either side. In a wider test, of 13, the RPA on r²SCAN's orbitals missed by up to 0.39, and r²SCAN by up to 0.26."], "uncertainty_of_the_calculation": {"formation energy": "0.03 eV per atom", "cohesive energy": "0.14 eV per atom"}}}, "run_times": {"this_calculation": ["Choice of k-meshes: 1 s on 4 vCPUs (AMD EPYC).", "VASP, r²SCAN ground state (2 atoms, 18×18×18 k-mesh): 35 s on 16 vCPUs (AMD EPYC).", "VASP, RPA@r²SCAN total energy with its ground state (2 atoms, 32 k-points, 540 eV cutoff, all bands, 360 eV response cutoff): 94 s on 16 vCPUs (Intel Xeon).", "VASP, RPA@r²SCAN total energy at reduced cutoffs with its ground state, 3 runs (2 atoms, 400 eV cutoff, bands to 220 eV, 150 eV response cutoff): from 19 s (32 k-points) to 70 s (5×5×5 k-mesh) on 16 vCPUs (AMD EPYC), summing to 2.3 min.", "Together these used 71 vCPU-minutes."]}}